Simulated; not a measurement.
{"formula": "Ba2InBiSb", "space_group": "P2_1/m", "property": "optical response and colour of a metal", "method": {"name": "r²SCAN+rVV10", "program": "dft", "known_error": "In our tests on 21 metals, its reflectance near 633 nm missed the measured one by 4 percentage points in the median, but by 19 to 28 in copper, TiN and AuAl₂, and in an earlier test by 38 in VN."}, "notes": ["The spectrum is that of independent particles, without local fields or spin–orbit coupling. The free electrons' damping isn't calculated, but taken as 0.1 eV. The transitions between bands are smeared by 0.1 eV, and their lifetimes, which would smooth peaks and dips, are left out.", "A reflectance is a flat surface's at normal incidence, and the colour is that of its mirror reflection in daylight. They and ε are means over polarisations. The film is free-standing and has that mean ε, and the sunlight is AM1.5G. The sphere is far smaller than the wavelength, and a value for a range is a mean over photon energy.", "The lowest plasmon is taken as the first energy at which ε₁ rises through zero with an ε₂ under 2, or under 5 if that zero is sharp. The strongest peak of energy loss can lie far higher. Over 8 eV ε₁ often grazes zero, so the plasmon can be many eV wide, and another zero could have counted. Its energy hasn't been tested against measurement."], "caution": "Some of these results are doubtful; see the notes after them.", "values": {"unscreened_plasma_energy_of_free_electrons_eV": 2.55, "least_unscreened_plasma_energy_over_polarisations_eV": 0.65, "polarisation_of_plasmon_and_onset": "in the direction in which the crystal conducts best", "lowest_plasmon_eV": 9.96, "interband_onset_eV": null, "reflectance_percent": {"450 nm": 43, "550 nm": 39, "633 nm": 38, "650 nm": 38}, "permittivity_at_633_nm": {"ε1": 9.6, "ε2": 10}, "interband_ε2": {"0.5 eV": 8.2, "0.75 eV": 6.8, "1 eV": 3.6, "1.25 eV": 4.4, "1.5 eV": 6.1, "2 eV": 10, "3 eV": 13, "5 eV": 6.5}, "colour_CIELAB": {"L*": 69, "a*": -1, "b*": -4, "C*": 4}, "sunlight_absorbed_by_an_opaque_piece_percent": 59, "daylight_through_a_10_nm_film_percent": 35, "width_of_hyperbolic_range_eV": 0.87, "absorption_of_a_small_sphere_in_water_um2_per_um3": {"400 to 700 nm": 13, "700 to 1350 nm": 5.8}, "mean_interband_ε2_from_800_to_2500_nm": 5.4}, "structure": {"cell": {"a": 8.372, "b": 5.538, "c": 8.452, "beta": 91.54}, "sites": [["Ba", "2e", 0.0104, 0.25, 0.2546], ["Ba", "2e", 0.518, 0.25, 0.3116], ["In", "2e", 0.3308, 0.25, 0.9373], ["Bi", "2e", 0.7174, 0.25, 0.9154], ["Sb", "2e", 0.227, 0.25, 0.6116]], "relaxed_in": "r²SCAN+rVV10", "starting_structure": "a calculated one from the Alexandria database"}, "ground_state": {"method": "r²SCAN+rVV10", "program": "dft", "energy_above_hull_meV_per_atom": 55, "magnetic_order": "none"}, "notes_on_the_results": {"notes": ["The free electrons' plasma energy is 2.55 eV (4.3 along b, 0.8 at 41° from a and 0.7 at 40° from c). The plasmon is given for light polarised in the direction in which the crystal conducts best. That polarisation's ε₁ first rises through zero at 1.33 eV, but with an ε₂ of 4.7 that is too damped to count as a plasmon. With such a loss a zero counts only if its width is under a fifth of its energy, and this one's width is 0.33 eV. The lowest zero that is sharp, or has little loss, is the plasmon at 9.96 eV.", "Up to 8 eV, the mean ε₂ of the transitions between bands has a local peak of 14 at 2.6 eV. For light polarised in the direction in which the crystal conducts best, the ε₂ of the transitions between bands is already over 1 at 0.3 eV, the lowest energy that is looked at, so no onset is given. A clear window, in which it stays under 1 just above the plasmon, is looked for only where the plasmon lies under 5 eV.", "At 633 nm, depending on the polarisation, the reflectance runs from 35 to 42%, a contrast of 7 points.", "Between 0.5 and 5 eV, a small sphere of it in water absorbs with its most prominent peak at 1.24 eV, where its cross-section for each volume is 10 μm² per μm³ and ε is −2.8 + 4.7i for the polarisation that absorbs most. By 5 eV that cross-section has risen further, to 83. The sphere's plasmon needs ε₁ near −3.5 and a small ε₂.", "From 0.3 eV, the lowest energy that is looked at, to 1.17 eV the crystal is hyperbolic: ε₁ is negative for one polarisation and positive for another, and in both larger in size than ε₂. The loss matters least at 0.30 eV, where ε is −158 + 77i along b and 11 + 4.1i at 5° from a. Its upper end is set by the negative ε₁, and just beyond it ε is −4.9 + 5.0i along b.", "Its free electrons move almost only along one direction. Such a metal often opens a gap by a Peierls distortion, which needs a larger cell or less symmetry than the relaxation allows."]}, "run_times": {"this_property": ["r²SCAN+rVV10 single point with independent-particle optics (10 atoms, 168 k-points, 84-point k-mesh for the optics, 187 bands, k·p interpolation between the k-points): 60 s on 16 vCPUs (AMD EPYC)."]}}